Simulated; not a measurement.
{"formula": "Ta5NbC6", "space_group": "C2/m", "property": "plasma frequency and Fermi velocity", "method": {"name": "r²SCAN", "program": "The DFT code and BoltzTraP2 26.3.1", "known_error": "In our tests on 28 metals, its plasma frequencies missed the measured ones by 13% in the median and were mostly too high, most of all in the magnets Fe and FeSn, at 1.7 and 2.6 times the measured."}, "notes": ["BoltzTraP2 interpolated the bands from 11144 irreducible k-points. The sums over the Fermi surface are at 300 K, without spin–orbit coupling. The plasma frequency is Drude's, unscreened. All electrons are taken to have one mean free path λ, which isn't calculated. Correlations that make electrons heavier are left out."], "values": {"plasma_frequency_eV": 7.12, "rms_fermi_velocity_1e5_m_per_s": 8.69, "resistivity_times_mean_free_path_1e-16_ohm_m2": 8.7, "lowest_plasma_frequency_eV": 7.01, "highest_plasma_frequency_eV": 7.26, "resistivity_times_mean_free_path_along_best_axis_1e-16_ohm_m2": 8.36, "resistivity_times_mean_free_path_along_worst_axis_1e-16_ohm_m2": 8.95}, "structure": {"cell": {"a": 5.469, "b": 9.472, "c": 5.471, "beta": 109.49}, "sites": [["Ta", "2a", 0, 0, 0], ["Ta", "4g", 0, 0.3347, 0], ["Ta", "4h", 0, 0.1659, 0.5], ["Nb", "2d", 0, 0.5, 0.5], ["C", "4i", 0.2479, 0, 0.7518], ["C", "8j", 0.2481, 0.1683, 0.2485]], "relaxed_in": "r²SCAN", "starting_structure": "a calculated one from the Alexandria database"}, "ground_state": {"method": "r²SCAN", "program": "dft", "energy_above_hull_meV_per_atom": 5, "magnetic_order": "none"}, "notes_on_the_results": {"notes": ["The plasma frequency is 7.26 eV at 22° from a, 7.08 along b and 7.01 at 22° from the normal to the ab plane, with a root mean square of 7.12.", "The resistivity times λ is 8.36 × 10⁻¹⁶ Ω m² at 24° from a, 8.81 along b and 8.95 at 24° from the normal to the ab plane, with a harmonic mean of 8.70."]}, "run_times": {"this_property": ["r²SCAN single point with band energies, 17 runs (12 atoms, 7×7×7 k-mesh): from 10 s (bands at 165 k-points) to 30 s (bands at 1,592 k-points) on 16 vCPUs (AMD EPYC), summing to 5.4 min.", "BoltzTraP2, band interpolation and Boltzmann transport, 3 runs (12 atoms, 6 bands): from 13 s (165 irreducible k-points) to 19 s (1,241 irreducible k-points) on 4 vCPUs (Intel Xeon), summing to 46 s.", "BoltzTraP2, band interpolation and Boltzmann transport, 2 runs (12 atoms, 6 bands): 50 s (4,069 irreducible k-points) and 6.7 min (11,144 irreducible k-points) on 32 vCPUs (AMD EPYC).", "Together these used 5.5 vCPU-hours."]}}